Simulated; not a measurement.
{"formula": "K2CaMgP2", "space_group": "Ibam", "property": "effective masses", "method": {"name": "r²SCAN+rVV10 without spin–orbit coupling or phonons, as the bare bands' conductivity masses, averaged over each edge's carriers at 300 K", "program": "The DFT code and BoltzTraP2 26.3.1", "known_error": "In our tests against HSE06 with spin–orbit coupling, r²SCAN's mean masses were 8% off for the electrons of 12 semiconductors and 13% off for the holes of nine, which were mostly too light."}, "notes": ["A carrier's mass is the harmonic mean over directions.", "The distance to the next band is the least at one k-point, among the states within 0.1 eV of the edge.", "Coordinates of k are in the reciprocal axes of the conventional cell.", "The remaining notes are on the crystal's structure and ground state.", "The gap in r²SCAN+rVV10 is typically 20 to 30% too narrow, by our tests."], "values": {"electron_mass_mₑ": 0.3, "electron_masses_by_direction_mₑ": {"along c": 0.26, "along a": 0.28, "along b": 0.38}, "electron_density_of_states_mass_mₑ": 0.29, "effective_density_of_conduction_states_at_300_K_per_cm3": 4e+18, "conduction_bottom_at": "Γ", "distance_to_the_next_conduction_band_eV": 0.51, "hole_mass_mₑ": 1.6, "hole_masses_by_direction_mₑ": {"along a": 0.73, "along c": 2.6, "along b": 7.5}, "hole_density_of_states_mass_mₑ": 3.1, "effective_density_of_valence_states_at_300_K_per_cm3": 1.4e+20, "valence_top_at": "near k = (0.45, 0.05, 0)", "distance_to_the_next_valence_band_eV": 0.13}, "structure": {"cell": {"a": 6.738, "b": 14.777, "c": 6.671}, "sites": [["K", "8j", 0.2221, 0.3149, 0], ["Ca", "4a", 0, 0, 0.25], ["Mg", "4b", 0.5, 0, 0.25], ["P", "8j", 0.2291, 0.5931, 0]], "relaxed_in": "r²SCAN+rVV10", "starting_structure": "a calculated one from the Alexandria database"}, "ground_state": {"method": "r²SCAN+rVV10", "program": "dft", "energy_above_hull_meV_per_atom": 14, "magnetic_order": "none"}, "run_times": {"this_property": ["r²SCAN+rVV10 single point with band energies, 6 runs (12 atoms, 32 k-points): from 5 s (bands at 33 k-points) to 28 s (bands at 320 k-points) on 16 vCPUs, summing to 1.8 min.", "r²SCAN+rVV10 single point with band energies (12 atoms, 32 k-points, bands at 1 k-point): 7 s on 4 vCPUs (Intel Xeon).", "BoltzTraP2, band interpolation and Boltzmann transport (12 atoms, 5 bands, 529 irreducible k-points): 15 s on 4 vCPUs (AMD EPYC).", "Together these used 31 vCPU-minutes."]}}